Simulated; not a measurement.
{"formula": "PbZrO3", "space_group": "Pbam", "property": "a dopant's or impurity's charge states, levels and formation energy", "of": {"defect": "V on Pb's site", "site": ["Pb", "4h", 0.1936, 0.1242, 0.5]}, "series": ["Guests on Pb's site in PbZrO3 (Pbam)", "V on Pb's site in different crystals"], "results": {"r²SCAN": {"method": {"name": "r²SCAN supercell at one k-point, searched from several starting structures in PBEsol, corrected for its size, and set against HSE06's band edges, with the energies of the states that are stable or nearly so from a larger supercell of 160 atoms", "program": "VASP 6.6.1 for the supercells and the alignment of the band edges, and our DFT code for the host's permittivities, gap in HSE06 and competing phases, with our own scripts for the search, the relaxations and the size correction", "known_error": "As it's run here, against 45 measured levels of 3d metals on a site (19 in Si or Ge), this method was 0.21 eV off on average, or 17% of the gap (101% at worst), and mostly too high, where guessing mid-gap is 24% off. Any that it didn't find in the gap (8) count as at its edge. That missed our pass mark, since it often mistook the change from one guest to another. As it's run here, 30 levels of 3d metals were 0.19 eV from measured ones on average, or 22% of their mean depth, and mostly too high. Any that it didn't find in the gap (1) count as at its edge. The tests of the method as it's run here weren't blind: the calculation, and our rules for which values count, were refined after results on those cases had been seen, though nothing was fitted to them. With earlier builds and no larger supercell, a blind test passed our mark on 28 levels of Ti to Cu, nearly all in tetrahedral semiconductors, whose depths were 0.18 eV from measured ones on average (21% of the mean depth), though both in gaps of over 3.5 eV were 0.8 eV too high. Formation energies were checked only for 8 interstitial 3d metals in Si, and were 0.43 eV (16%) from measured ones on average, and mostly too low.", "formation_energies": "They are VASP's, all lowered by 0.17 eV, which is our DFT code's difference from it on single points at a charge of +2, each with its own elements. That is because VASP's PAW files here are lighter. At a charge of +3 the shifted energy still lies about 0.18 eV above our DFT code's."}, "values": {"host_band_gap_in_HSE06_eV": 3.85, "stable_charges": [3, 2, 1, 0, -2], "further_charges_may_be_stable": true, "transition_levels": [{"charges": "+3/+2", "above_valence_band_eV": 1.72, "below_conduction_band_eV": 2.14}, {"charges": "+2/+1", "above_valence_band_eV": 2.03, "below_conduction_band_eV": 1.83}, {"charges": "+1/0", "above_valence_band_eV": 2.66, "below_conduction_band_eV": 1.2}, {"charges": "0/-2", "above_valence_band_eV": 3.52, "below_conduction_band_eV": 0.33}], "formation_energy_with_fermi_level_at_valence_band_top_eV": {"+3": -3.39, "+1": 0.36, "0": 3.01, "-1": 6.6, "-2": 10.06, "-3": 14.0}, "formation_energy_with_fermi_level_in_mid_gap_eV": 2.19, "growth_for_these_energies": {"favours_the_defect": "most", "chemical_potentials_from_elements_at_0_K_eV": {"V": -3.65, "Pb": 0.0}, "in_equilibrium_with": ["the phases into which the crystal would decompose, in its place", "elemental Pb", "solid PbO from the Materials Project", "solid Pb₄V₂O₉ from the Materials Project"]}, "unpaired_electrons": {"+3": 0, "+2": 1, "+1": 2, "0": 3, "-2": 3}, "capture_of_a_carrier": {"charge_before": 1, "captures": "hole", "zero_phonon_line_eV": 2.03, "relaxation_energy_eV": 1.2, "mean_phonon_energy_meV": 62, "huang_rhys_factor": 19.4, "classical_barrier_to_nonradiative_capture_eV": 0.14, "emission_peak_if_radiative_eV": 0.83, "emission_width_at_300_K_eV": 0.7}}, "bader_charges": {"method": "Bader's partition of r²SCAN's density in our DFT code, on VASP's structures and spins, in units of e. They are usually much smaller than formal charges.", "by_the_cell's_charge": {"+3": {"guest": 2.26, "atom_that_it_replaces": 1.38, "nearest_neighbours": [{"element": "O", "count": 5, "mean_charge": -1.18, "in_the_perfect_crystal": -1.35}]}, "+2": {"guest": 2.09, "atom_that_it_replaces": 1.38, "nearest_neighbours": [{"element": "O", "count": 4, "mean_charge": -1.26, "in_the_perfect_crystal": -1.35}]}, "+1": {"guest": 1.85, "atom_that_it_replaces": 1.38, "nearest_neighbours": [{"element": "O", "count": 4, "mean_charge": -1.34, "in_the_perfect_crystal": -1.35}]}, "0": {"guest": 1.5, "atom_that_it_replaces": 1.38, "nearest_neighbours": [{"element": "O", "count": 5, "mean_charge": -1.37, "in_the_perfect_crystal": -1.35}]}, "−2": {"guest": 1.17, "atom_that_it_replaces": 1.38, "nearest_neighbours": [{"element": "O", "count": 4, "mean_charge": -1.39, "in_the_perfect_crystal": -1.35}]}}}, "second_code": {"method": "Our DFT code repeated the stable states in r²SCAN as single points on VASP's structures and spins, with its own PAW files and its own energies of the elements. It then searched each for a lower electronic state, with the spin free and the atoms held. The structures, the band edges, any change in a larger supercell and any hydrogen-like estimate are taken from the first calculation, so those aren't checked.", "levels_above_valence_band": {"(+3/+2)": {"VASP_eV": 1.72, "dft_eV": 1.9, "difference_as_percent_of_the_gap": 4.6}, "(+2/+1)": {"VASP_eV": 2.03, "dft_eV": 2.11, "difference_as_percent_of_the_gap": 2.1}, "(+1/0)": {"VASP_eV": 2.66, "dft_eV": 2.7, "difference_as_percent_of_the_gap": 1.1}, "(0/−2)": {"VASP_eV": 3.52, "dft_eV": 3.51, "difference_as_percent_of_the_gap": -0.2}}, "formation_energy_from_the_elements_in_mid_gap": {"dft_eV": -1.46, "difference_as_percent": -13.1}, "search_by_charge": {"+3": "It found no state more than 0.05 eV lower.", "+2": "It found no state more than 0.05 eV lower.", "+1": "It found no state more than 0.05 eV lower.", "0": "It found no state more than 0.05 eV lower.", "−2": "It found no state more than 0.05 eV lower."}}, "g0w0": {"method": "Our DFT code ran G₀W₀ from r²SCAN, without spin–orbit coupling, on the host's own cell, with a k-mesh of 3×2×2, and on the defect's closed shells, with the supercell's 80 sites and one k-point. A closed shell's quasiparticle gives the level with the atoms held, and our own code corrects that for the cell's size, taking its charge as a point. VASP's energy of the relaxation that follows is added where an electron leaves, and subtracted where one arrives. A level that takes several electrons at once is the mean of its steps. These levels weren't converged in the cell's size or checked against measurements, and a d or f level can depend strongly on the functional from which G₀W₀ starts.", "host's_gap_eV": 4.21, "levels": {"(+3/+2)": {"r²SCAN's_level_as_percent_of_HSE06's_gap": 45, "as_percent_of_its_gap": 40, "steps": [{"from_charge": 3, "to_charge": 2, "G₀W₀'s_level_with_the_atoms_held_eV": 2.93, "r²SCAN's_relaxation_energy_eV": 1.3, "change_in_a_larger_supercell_eV": 0.05}]}}}}, "HSE06": {"method": {"name": "HSE06 supercell at one k-point, with the atoms relaxed from where r²SCAN left them after a search in PBEsol, and corrected for its size, with r²SCAN's changes of energy in a larger supercell of 160 atoms", "program": "Our DFT code, after the semilocal runs in VASP 6.6.1, with our own scripts for the search, the relaxations and the size correction", "known_error": "As it's run here, against 45 measured levels of 3d metals on a site (19 in Si or Ge), this method was 0.18 eV off on average, or 16% of the gap (101% at worst), where guessing mid-gap is 24% off. Any that it didn't find in the gap (7) count as at its edge. That missed our pass mark, since it often mistook the change from one guest to another. As it's run here, 30 levels of 3d metals were 0.18 eV from measured ones on average, or 21% of their mean depth. Any that it didn't find in the gap (5) count as at its edge. The tests of the method as it's run here weren't blind: the calculation, and our rules for which values count, were refined after results on those cases had been seen, though nothing was fitted to them."}, "values": {"host_band_gap_eV": 3.93, "stable_charges": [3, 1, 0, -2], "further_charges_may_be_stable": true, "transition_levels": [{"charges": "+3/+1", "above_valence_band_eV": 1.88, "below_conduction_band_eV": 2.04}, {"charges": "+1/0", "above_valence_band_eV": 2.55, "below_conduction_band_eV": 1.37}, {"charges": "0/-2", "above_valence_band_eV": 3.55, "below_conduction_band_eV": 0.38}]}}, "DD-RSH-CAM": {"method": {"name": "DD-RSH-CAM supercell at one k-point, with the atoms relaxed from where r²SCAN left them after a search in PBEsol, and corrected for its size, with r²SCAN's changes of energy in a larger supercell of 160 atoms", "program": "Our DFT code, after the semilocal runs in VASP 6.6.1, with our own scripts for the search, the relaxations and the size correction", "known_error": "As it's run here, against 42 measured levels of 3d metals on a site (19 in Si or Ge), this method was 0.23 eV off on average, or 19% of the gap (89% at worst), where guessing mid-gap is 24% off. Any that it didn't find in the gap (7) count as at its edge. That missed our pass mark, since it often mistook the change from one guest to another. It gave no value for 3 more. As it's run here, 27 levels of 3d metals were 0.44 eV from measured ones on average, or 51% of their mean depth. We count that as a miss. Any that it didn't find in the gap (7) count as at its edge. It gave no value for 3 more, which may be the harder ones. The tests of the method as it's run here weren't blind: the calculation, and our rules for which values count, were refined after results on those cases had been seen, though nothing was fitted to them."}, "values": {"stable_charges": null, "transition_levels": null}}}, "formation_energy_from_the_elements_in_mid_gap": {"about": "The guest comes from its element at 0 K, and any atom that it replaces returns to its own, so no compound limits their chemical potentials. The Fermi level is in the middle of HSE06's gap, and each method has its own lowest charge there. The elements have r²SCAN's structures and magnetic orders in each method, but for weak moments and moves worth under 0.05 eV, and any change that r²SCAN found in a larger supercell is added in each. Unless it's noted otherwise, the r²SCAN and rev-vdW-DF2 values are VASP's, shifted by our DFT code's difference from it on single points in r²SCAN. The HSE06 value comes from the same code and supercells as its levels, with no dispersion forces. The rev-vdW-DF2 value comes from single points in VASP on r²SCAN's structures and spins, at each charge within 0.5 eV of the lowest in r²SCAN. HSE06's and rev-vdW-DF2's formation energies haven't been checked against measurements. The charge in mid-gap is +2 in r²SCAN, +1 in HSE06, +2 in rev-vdW-DF2. HSE06's value rests on elemental V, and a hybrid is poorly suited to a metal with partly filled d bands.", "r²SCAN": {"program": "VASP, shifted towards our DFT code", "charge": 2, "energy_eV": -1.46}, "HSE06": {"program": "our DFT code", "charge": 1, "energy_eV": -2.14, "by_charge_with_fermi_level_at_valence_band_top_eV": {"+3": -7.86, "+1": -4.1, "0": -1.55, "−2": 5.54}}, "rev-vdW-DF2": {"program": "VASP, shifted towards our DFT code", "charge": 2, "energy_eV": -0.99}, "agreement": {"on_the_sign": "they agree", "spread_eV": 1.15, "spread_as_percent_of_the_mean_size": 75}}, "explaining_quantities": {"about": "These are for the first supercell, and the charges that came out stable, except those whose energy is only an estimate. Each functional relaxes from the last one's structure, and stops once it's predicted to gain under 8 meV more (16 in r²SCAN, after its first step), so distances may be a few hundredths of an Å off its own minimum, or still the last one's. One k-point can split bonds that should be equal, by as much as 6% for a soft centre in a narrow gap, and so a splitting of that size doesn't show a real distortion. A guest's move off its site may be false too. Orbitals are Kohn–Sham ones at the supercell's one k-point, which misses the band edges, and count from that functional's own valence-band top with no correction for the cell's charge, so they aren't transition levels. The nearest atoms needn't all be bonded.", "host_band_edges_on_r²SCAN's_structure_with_the_mean_potentials_aligned": {"r²SCAN": {"valence_band_top_eV": 0.0, "conduction_band_bottom_eV": 3.27}, "HSE06": {"valence_band_top_eV": -0.44, "conduction_band_bottom_eV": 3.41}}, "host_static_permittivity_in_r²SCAN_principal_values": [45.6, 101.4, 156.6], "r²SCAN": {"moments_and_shares": "within VASP's atomic spheres", "nearest_atoms_of_the_replaced_atom_Å": {"O": [2.51, 2.51, 2.51, 2.65, 2.83, 2.83, 3.01, 3.01]}, "by_charge": {"+3": {"nearest_atoms_Å": {"O": [1.61, 1.86, 1.87, 1.89, 1.92], "Zr": [3.12, 3.12, 3.15]}, "guest_off_its_site_Å": 1.02, "largest_move_of_a_host_atom_Å": 2.76, "the_cell's_moment_μB": 0, "highest_filled_orbital": {"eV": -0.33, "percent_on_the_guest": 0}, "lowest_empty_orbital": {"eV": 1.81, "percent_on_the_guest": 84}}, "+2": {"nearest_atoms_Å": {"O": [1.81, 1.84, 1.84, 1.85, 2.95, 2.97], "Zr": [3.01, 3.02]}, "guest_off_its_site_Å": 0.61, "largest_move_of_a_host_atom_Å": 0.89, "the_cell's_moment_μB": 1, "moment_on_the_guest_μB": 0.95, "highest_filled_orbital": {"eV": 1.01, "percent_on_the_guest": 79}, "lowest_empty_orbital": {"eV": 2.18, "percent_on_the_guest": 81}}, "+1": {"nearest_atoms_Å": {"O": [1.94, 1.94, 1.98, 2.03, 2.89, 2.92], "Zr": [3.02, 3.03]}, "guest_off_its_site_Å": 0.55, "largest_move_of_a_host_atom_Å": 0.67, "the_cell's_moment_μB": 2, "moment_on_the_guest_μB": 1.83, "highest_filled_orbital": {"eV": 1.42, "percent_on_the_guest": 83}, "lowest_empty_orbital": {"eV": 2.91, "percent_on_the_guest": 78}}, "0": {"nearest_atoms_Å": {"O": [2.08, 2.12, 2.15, 2.25, 2.37, 3.25], "Zr": [2.88, 3.21]}, "guest_off_its_site_Å": 0.61, "largest_move_of_a_host_atom_Å": 0.4, "the_cell's_moment_μB": 3, "moment_on_the_guest_μB": 2.58, "highest_filled_orbital": {"eV": 2.2, "percent_on_the_guest": 89}, "lowest_empty_orbital": {"percent_on_the_guest": 8}}, "-2": {"nearest_atoms_Å": {"O": [2.06, 2.09, 2.11, 2.11], "Pb": [2.74], "Zr": [2.98, 2.98, 2.98]}, "guest_off_its_site_Å": 1.34, "largest_move_of_a_host_atom_Å": 0.55, "the_cell's_moment_μB": 3, "moment_on_the_guest_μB": 2.4, "highest_filled_orbital": {"eV": 2.47, "percent_on_the_guest": 27}, "lowest_empty_orbital": {"eV": 3.66, "percent_on_the_guest": 18}}}}, "HSE06": {"moments_and_shares": "Hirshfeld's and Voronoi's, in our DFT code", "nearest_atoms_of_the_replaced_atom_Å": {"O": [2.46, 2.5, 2.5, 2.69, 2.81, 2.81, 3.04, 3.04]}, "by_charge": {"+3": {"nearest_atoms_Å": {"O": [1.56, 1.87, 1.87, 1.88, 1.91], "Zr": [3.11, 3.12, 3.14]}, "guest_off_its_site_Å": 1.03, "largest_move_of_a_host_atom_Å": 2.75, "the_cell's_moment_μB": 0, "highest_filled_orbital": {"eV": -0.38, "percent_on_the_guest": 0}, "lowest_empty_orbital": {"eV": 3.02, "percent_on_the_guest": 75}}, "+1": {"nearest_atoms_Å": {"O": [1.94, 1.94, 1.95, 2.03, 2.83, 2.86], "Zr": [3.01, 3.02]}, "guest_off_its_site_Å": 0.53, "largest_move_of_a_host_atom_Å": 0.68, "the_cell's_moment_μB": 2, "moment_on_the_guest_μB": 1.83, "highest_filled_orbital": {"eV": 0.56, "percent_on_the_guest": 65}, "lowest_empty_orbital": {"eV": 4.15, "percent_on_the_guest": 57}}, "0": {"nearest_atoms_Å": {"O": [2.07, 2.13, 2.15, 2.29, 2.43, 3.2], "Zr": [2.87, 3.22]}, "guest_off_its_site_Å": 0.59, "largest_move_of_a_host_atom_Å": 0.35, "the_cell's_moment_μB": 3, "moment_on_the_guest_μB": 2.69, "highest_filled_orbital": {"eV": 1.49, "percent_on_the_guest": 81}, "lowest_empty_orbital": {"eV": 4.51, "percent_on_the_guest": 2}}, "-2": {"nearest_atoms_Å": {"O": [2.06, 2.08, 2.11, 2.12], "Pb": [2.76], "Zr": [2.97, 2.97, 3.0]}, "guest_off_its_site_Å": 1.3, "largest_move_of_a_host_atom_Å": 0.52, "the_cell's_moment_μB": 3, "moment_on_the_guest_μB": 2.56, "highest_filled_orbital": {"eV": 2.74, "percent_on_the_guest": 19}, "lowest_empty_orbital": {"eV": 4.4, "percent_on_the_guest": 2}}}}}, "structure": {"host": {"relaxed_in": "r²SCAN", "relaxed_by": "our DFT code", "cell": {"a": 5.916, "b": 11.826, "c": 8.22}, "sites": [["Pb", "4g", 0.2027, 0.1301, 0], ["Pb", "4h", 0.1936, 0.1242, 0.5], ["Zr", "8i", 0.2397, 0.3762, 0.2504], ["O", "4e", 0, 0, 0.2963], ["O", "4f", 0, 0.5, 0.2687], ["O", "4g", 0.1987, 0.9032, 0], ["O", "4h", 0.2235, 0.8446, 0.5], ["O", "8i", 0.0328, 0.2382, 0.2205]], "starting_structure": "a measured one from the Crystallography Open Database"}, "defect_in_r²SCAN": {"supercell_vectors_Å": [[-5.916, 0.0, 8.22], [5.916, 0.0, 8.22], [0.0, 11.826, 0.0]], "the_16_nearest_atoms_from_the_guest_by_charge_Å": {"+3": [["O", 1.14, -1.14, -0.04], ["O", 0.93, 1.61, 0.01], ["O", -0.44, 0.44, -1.77], ["O", -0.4, 0.37, 1.81], ["O", -1.68, -0.93, 0.04], ["Zr", 0.85, 2.13, -2.11], ["Zr", 0.83, 2.16, 2.1], ["Zr", -2.17, -0.98, -2.06], ["Zr", -2.29, -0.77, 2.08], ["Pb", -2.5, 2.27, -0.06], ["O", -0.67, -2.41, -2.36], ["O", 2.56, 0.81, 2.18], ["O", 2.51, 0.76, -2.35], ["O", 0.6, -3.97, 0.03], ["O", -0.63, 3.53, -1.84], ["O", 2.37, -2.48, 2.18]], "+2": [["O", 0.73, 1.66, 0.01], ["O", -0.2, -1.14, -1.43], ["O", -0.2, -1.13, 1.44], ["O", -1.82, 0.35, 0.01], ["O", -0.58, 1.4, -2.53], ["O", -0.59, 1.4, 2.55], ["Zr", -2.12, -0.1, -2.14], ["Zr", -2.12, -0.1, 2.15], ["O", 0.76, -3.41, 0.01], ["Zr", 0.88, 2.77, -2.11], ["Zr", 0.88, 2.77, 2.12], ["O", 2.48, 1.37, -2.39], ["Pb", -1.74, -3.28, 0.0], ["O", 2.62, -1.79, -1.92], ["O", 2.48, 1.37, 2.41], ["O", 2.62, -1.79, 1.94]], "+1": [["O", -0.3, -1.19, 1.5], ["O", -0.3, -1.2, -1.49], ["O", -1.95, 0.31, 0.0], ["O", 0.71, 1.9, 0.01], ["O", -0.61, 1.38, -2.46], ["O", -0.62, 1.39, 2.49], ["Zr", -2.17, -0.11, -2.1], ["Zr", -2.17, -0.11, 2.11], ["O", 0.71, -3.42, 0.0], ["Zr", 0.81, 2.79, -2.02], ["Zr", 0.81, 2.79, 2.03], ["O", 2.55, -1.77, -1.94], ["O", 2.55, -1.77, 1.95], ["O", 2.42, 1.38, -2.39], ["O", 2.42, 1.38, 2.4], ["Pb", -1.8, -3.22, 0.0]], "0": [["O", -2.04, 0.21, -0.32], ["O", -0.65, -1.62, 1.22], ["O", -0.44, 1.03, 1.84], ["O", 0.79, 2.07, -0.38], ["O", -0.44, -1.41, -1.86], ["Zr", -2.26, -0.23, 1.76], ["Zr", -2.14, -0.2, -2.38], ["O", -0.67, 1.31, -2.9], ["O", 2.3, -1.71, 1.58], ["Zr", 0.75, 2.74, 1.67], ["O", 2.46, 1.37, 1.99], ["Zr", 0.82, -3.12, 1.67], ["Pb", -1.83, -3.12, -0.37], ["O", 0.67, -3.57, -0.35], ["Zr", 0.73, 2.72, -2.35], ["Pb", -2.51, 2.82, -0.31]], "-2": [["O", 1.51, 1.39, 0.0], ["O", -1.68, -1.24, 0.0], ["O", -0.02, 0.08, -2.11], ["O", -0.03, 0.09, 2.11], ["Pb", -1.84, 2.04, 0.01], ["Zr", 1.11, 1.89, -2.01], ["Zr", 1.11, 1.89, 2.02], ["Zr", -1.86, -1.05, -2.07], ["Zr", -1.87, -1.05, 2.08], ["O", -0.6, -2.83, -1.98], ["O", -0.6, -2.82, 1.99], ["O", 2.9, 0.62, -2.3], ["O", -0.46, 3.25, -1.83], ["O", 2.89, 0.62, 2.31], ["O", -0.46, 3.25, 1.83], ["O", -3.06, 0.62, -2.19]]}}}, "notes": {"on all the methods": ["The perfect crystal gains by a distortion that a defect or a carrier set off in another calculation, so it is probably unstable at 0 K. These numbers count from the undistorted form, and a state whose cell has taken up that distortion comes out too low.", "Charges from +3 to −3 were calculated, in a supercell of 80 atoms whose images lie 10.1 Å apart. There, at one mean-value k-point, away from Γ, VASP relaxed 217 defect structures with PBEsol, and then, with r²SCAN, the best at each charge that the defect held. A relaxation stops, often at its first step in the second functional, once it is predicted to gain under 4 meV more in the first or 8 meV in the second (16 after its first step), and that gain is counted. One that runs out of steps may have up to 50 meV left. The size correction (after Kumagai and Oba) uses a static permittivity of 46 to 157 by axis. Of the structures in PBEsol, 84 began from random distortions on the reported site, at charges of +3, +2, +1, 0, −1, −2 and −3, and three of these came to no usable end. Where PBEsol left other forms near the best there, the lowest few were relaxed in r²SCAN too. Last, six in PBEsol began from the best structure of a nearby charge. That stage, with its finds carried to nearby charges, lowered the first supercell's own state by 0.22 eV at 0. Since the first supercell's size can decide between close structures, five more of them, at charges of +3, +2, +1 and 0, were relaxed in r²SCAN in a larger one too. So was one that came of relaxing a winner's structure at a nearby charge in the first supercell, at a charge of +2. For the charge +3 such a structure lies 0.14 eV (4% of HSE06's gap) below the earlier choice there, and about level with it in the first supercell. It takes that one's place in both cells. A structure that was replaced didn't go on to the hybrids, in which it could be the lower. Each of two sites of Pb had its own search through the charges. The numbers here are for the site Pb2, on which the defect costs least in r²SCAN, to within 0.05 eV, at a charge of 0.", "An element's sites are numbered in the order in which the structure lists them.", "Every value leaves out spin–orbit coupling, which in r²SCAN narrows the host's gap by 0.29 eV (9%).", "The host was relaxed with its symmetry kept. On a coarser k-mesh that both codes took, VASP's gap with the supercell's PAW files differs from our DFT code's in HSE06 by +0.016 eV (+0.4%), and in DD-RSH-CAM by +0.048 eV (+1.1%). The conduction-band bottom is set by our DFT code's gap, so depths below it from VASP's cells would change by as much against VASP's own.", "DD-RSH-CAM's share of exact exchange comes from the electronic permittivity in r²SCAN, and wasn't made self-consistent. Fitted to the screening in the random-phase approximation on r²SCAN's bands, its inverse range is 1.36 Å⁻¹.", "The search can still miss a lower structure. In 91 settled defects of a random sample, twelve further random starting structures at each charge that they held lowered the least energy at some Fermi level by over 0.1 eV in 11, in r²SCAN's first supercell. The median of those falls was 0.4 eV (17% of the gap), and the largest 1.9 eV. Counting unstable charges too, 27 of 424 states fell by over 0.1 eV. This record's values include no such further random structures.", "At a charge of 0, the stage with random starts replaced the search's earlier state, for a gain of under 0.5 eV. That earlier state may not have gone on to any larger supercell or hybrid, where it could be the lower. ", "To scale any error here, 0.1 eV is 2.6% of this crystal's gap in HSE06. The tests and other runs of ours that the methods' notes cite mostly used earlier builds of the programs."], "on r²SCAN": ["Aligned by the mean electrostatic potential, HSE06's valence-band top lies 0.45 eV below r²SCAN's, and its conduction-band bottom 0.14 eV above r²SCAN's, whose gap is 3.27 eV with the supercell's settings. Unless it is said below, a deep level stays put while those edges move, so its depth changes by that edge's shift.", "With r²SCAN, VASP also relaxed the states that are stable or nearly so in a larger supercell, of 160 atoms whose images lie 14.4 Å apart, and corrected them likewise. That changed their energies by +0.05 eV at +3, +0.10 eV at +2, +0.02 eV at +1, +0.02 eV at 0, +0.06 eV at −1, +0.09 eV at −2 and +0.15 eV at −3. The results include those changes, while the structures and the relaxation that follows a capture are the first cell's. Any other charge takes the change of the nearest one that was repeated, or of that one's earlier structure where the larger cell chose another. A still larger cell might move the formation energy by up to as much again, either way.", "The level (0/−2) takes more than one electron at once, but there the charge −1 lies 0.07 eV higher, so near that a negative U isn't shown.", "At a charge of +3, it has 5 O at 1.61 to 1.92 Å, where Pb had 8 O at 2.49 to 3.01 Å (of which 3 O are now 3.43 to 4.20 Å away), and lies 1.0 Å off the site, and one O atom has moved 2.8 Å towards the defect's site. At a charge of +2, with one unpaired electron and 92% of the atoms' spin on one V, it has 6 O at 1.81 to 2.97 Å, where Pb had 8 O at 2.49 to 3.01 Å (of which 2 O are now 3.71 Å away), and lies 0.6 Å off the site, and one O atom has moved 0.9 Å towards the defect's site. At a charge of +1, with two unpaired electrons and 96% of the atoms' spin on one V, it has 6 O at 1.94 to 2.92 Å, where Pb had 8 O at 2.49 to 3.01 Å (of which 2 O are now 3.66 Å away), and lies 0.6 Å off the site. At a charge of 0, with three unpaired electrons and 97% of the atoms' spin on one V, it has 5 O at 2.08 to 2.37 Å, where Pb had 8 O at 2.49 to 3.01 Å (of which 3 O are now 3.25 to 3.88 Å away), and lies 0.6 Å off the site. At a charge of −2, with three unpaired electrons and 87% of the atoms' spin on one V, it has 4 O at 2.06 to 2.11 Å, where Pb had 8 O at 2.49 to 3.01 Å (of which 4 O are now 3.51 to 4.08 Å away), and lies 1.3 Å off the site.", "These energies put the crystal 34 meV per atom above its competing phases of other formulas, so it is taken as level with them, which narrows the chemical potentials' range or fixes them.", "At a charge of +1 the defect can capture a hole from the valence-band top, which frees 2.03 eV. The atoms then move, by 3.1 amu^½ Å in mass-weighted distance, and give 1.20 eV to phonons, so the emission peaks at 0.83 eV. Of that relaxation, 0.32 eV is the correction for the cell's size, mostly for the ions' polarisation beyond it. The motion and its forces are only those within the cell. By the forces that set off that motion, the phonons' mean energy is 62 meV, and so the Huang–Rhys factor is 19. That makes the band 0.64 eV wide at half its height in the cold, and 0.70 eV at 300 K. The two states' parabolas cross 0.14 eV up, which is the classical barrier to capture without light. Any error in HSE06's gap passes into these energies. Stiff modes rule the phonons' mean energy, so the Huang–Rhys factor is a lower bound. This isn't the light of a transition within V's own d or f shells, which wasn't calculated. The hole is taken from its band's edge, though by this method it first traps itself in this crystal, by perhaps 0.29 eV, which would lower the zero-phonon line by as much. In our tests of an earlier version of this method in GaN, emission peaks were 0.15 to 0.9 eV too low, or 4 to 26% of its gap.", "Where V has a partly filled d or f shell, its levels are less sure, since r²SCAN misplaces such a shell.", "The levels on the other site are only for information, and are from r²SCAN's energies in the first supercell, counted from HSE06's valence-band top.", "O₂ is taken as no richer than at 1000 K and 1 bar, and all else is at 0 K. With the Fermi level less than 1.13 eV above the valence-band top its energy is below zero, so it would form until it had pushed the Fermi level back.", "In such a compound of Pb, HSE06's gap may be too wide as well as too narrow, and the levels' depths err with it. The edges' error also passes into the formation energies of charged states, and of those with a shallow or localised carrier.", "The search was cut short on the side of more negative charges, so one that isn't counted may be stable near the conduction band.", "The chemical potentials rest on energies at 0 K in r²SCAN, by our DFT code, of the elements, the host and any competing phases, each relaxed within its symmetry and searched for lower magnetic states in small cells. Those phases were picked from lists of known and predicted crystals by earlier calculations and learned potentials' estimates, so one may have been missed. Unmeasured cells that seem to be only the host with a little of the guest weren't counted.", "Only the nearest neighbours are listed, so longer bonds may be left out."], "on HSE06": ["Our DFT code then relaxed the perfect cell and eight of the defect's structures in HSE06, on the same lattice. The perfect cell's atoms moved by up to 0.05 Å, which gained 0.08 eV, and the defect's structures were given the same moves beforehand. The valence-band top and the gap of 3.92 eV are HSE06's by our DFT code for the crystal's own cell, whose atoms were relaxed likewise, but on a k-mesh and with its symmetry kept. That widened the gap by 0.07 eV.", "At each structure's end our DFT code searched for a lower electronic state, with the net spin free. The atoms were held in that search, so it can miss a state that is lower only once they have moved. For the states that count it found none more than 0.03 eV lower.", "With r²SCAN, VASP also relaxed the states that are stable or nearly so in a larger supercell, of 160 atoms whose images lie 14.4 Å apart, and corrected them likewise. That changed their energies by +0.05 eV at +3, +0.10 eV at +2, +0.02 eV at +1, +0.02 eV at 0, +0.06 eV at −1, +0.09 eV at −2 and +0.15 eV at −3. HSE06 wasn't run in that cell, and its energies at those charges are given the same changes. Any other charge takes the change of the nearest one that was repeated, or of that one's earlier structure where the larger cell chose another.", "As the Fermi level rises through the gap, the defect's charge goes from +3 to +1, then 0, then −2. (+3/+1) lies 1.88 eV above the valence-band top and 2.04 eV below the conduction-band bottom. It takes more than one electron at once, but there the charge +2 lies 0.07 eV higher, so near that a negative U isn't shown. (+1/0) lies 2.55 eV above the valence-band top and 1.37 eV below the conduction-band bottom. (0/−2) lies 3.55 eV above the valence-band top and 0.38 eV below the conduction-band bottom. It takes more than one electron at once, but there the charge −1 lies 0.06 eV higher, so near that a negative U isn't shown.", "Counting from the valence-band top, the study from r²SCAN's energies, in HSE06's gap of 3.85 eV on r²SCAN's structure, has (+3/+2) at 1.72 eV; (+2/+1) at 2.03 eV; (+1/0) at 2.66 eV; (0/−2) at 3.52 eV.", "At a charge of +3, it has 5 O at 1.56 to 1.91 Å, where Pb had 6 O at 2.45 to 2.80 Å (of which 1 O is now 3.45 Å away), and lies 1.0 Å off the site, and one O atom has moved 2.7 Å towards the defect's site. At a charge of +1, with two unpaired electrons and 92% of the atoms' spin on one V, it has 6 O at 1.94 to 2.86 Å, where Pb had 6 O at 2.45 to 2.80 Å, and lies 0.5 Å off the site. At a charge of 0, with three unpaired electrons and 90% of the atoms' spin on one V, it has 5 O at 2.07 to 2.43 Å, where Pb had 6 O at 2.45 to 2.80 Å (of which 1 O is now 3.20 Å away), and lies 0.6 Å off the site. At a charge of −2, with three unpaired electrons and 81% of the atoms' spin on one V, it has 4 O at 2.06 to 2.12 Å, where Pb had 6 O at 2.45 to 2.80 Å (of which 2 O are now 3.50 Å away), and lies 1.3 Å off the site.", "The defect's own relaxation in HSE06 gained 0.22 eV at +3, 0.08 eV at +2, 0.06 eV at +1, 0.05 eV at 0, 0.05 eV at −1, 0.08 eV at −2 and 0.09 eV at −3.", "The following capture's numbers are only for information, and aren't settled, since one of its two states isn't counted as stable. At a charge of +3 the defect can capture an electron from the conduction-band bottom, which frees 1.98 eV. The atoms then rearrange, by 18.8 amu^½ Å in mass-weighted distance, and give 0.84 eV to phonons, so the emission peaks at 1.14 eV. Of that relaxation, 0.34 eV is the correction for the cell's size, mostly for the ions' polarisation beyond it. The motion and its forces are only those within the cell. An atom moves by 1.5 Å or more, even to the nearest copy of the final structure. Any error in HSE06's gap passes into these energies. So this capture's relaxation probably includes a step from one well to another, which one pair of parabolas doesn't describe, and no phonon energy, Huang–Rhys factor, barrier or width is given. This capture is at the level (+3/+2), 1.95 eV above the valence-band top and 1.98 eV below the conduction-band bottom. That isn't among the levels above, since the state at a charge of +2 misses being stable by 0.07 eV where it comes nearest. In that state, with one unpaired electron and 87% of the atoms' spin on one V, it has 6 O at 1.80 to 2.97 Å, where Pb had 6 O at 2.45 to 2.80 Å, and lies 0.6 Å off the site, and one O atom has moved 0.9 Å towards the defect's site.", "Where V has a partly filled d or f shell, its levels are less sure, since its starting structures and spins come from semilocal functionals, and a hybrid too can misplace such a shell.", "The levels on the other site are only for information, and are from r²SCAN's energies in the first supercell, counted from HSE06's valence-band top.", "In such a compound of Pb, HSE06's gap may be too wide as well as too narrow, and the levels' depths err with it.", "The search was cut short on the side of more negative charges, so one that isn't counted may be stable near the conduction band.", "Only the nearest neighbours are listed, so longer bonds may be left out."], "on DD-RSH-CAM": ["Our DFT code then relaxed the perfect cell and eight of the defect's structures in DD-RSH-CAM, on the same lattice. The perfect cell's atoms moved by up to 0.17 Å, which gained 0.35 eV, and the defect's structures were given the same moves beforehand. The valence-band top and the gap of 4.42 eV are DD-RSH-CAM's by our DFT code for the crystal's own cell, whose atoms were relaxed likewise, but on a k-mesh and with its symmetry kept. That widened the gap by 0.08 eV. DD-RSH-CAM's share of exact exchange falls from 100% at short range to 18% at long range, which is the inverse of the crystal's electronic permittivity, and is half way between at 0.4 Å. Where a band edge is made of d levels whose shell isn't full, DD-RSH-CAM's gap can be far too wide: by 1 to 3 eV in the monoxides from MnO to NiO (Liu et al., 2020, J. Phys.: Condens. Matter 32, 015502). In our tests it is 0.7 eV too wide in TiO₂, whose shell is empty, and in LiCoO₂, whose cobalt has no moment, it is 6.5 eV where HSE06 gives 4.2.", "At each structure's end our DFT code searched for a lower electronic state, with the net spin free. The atoms were held in that search, so it can miss a state that is lower only once they have moved. For the states that count it found none more than 0.03 eV lower.", "With r²SCAN, VASP also relaxed the states that are stable or nearly so in a larger supercell, of 160 atoms whose images lie 14.4 Å apart, and corrected them likewise. That changed their energies by +0.05 eV at +3, +0.10 eV at +2, +0.02 eV at +1, +0.02 eV at 0, +0.06 eV at −1, +0.09 eV at −2 and +0.15 eV at −3. DD-RSH-CAM wasn't run in that cell, and its energies at those charges are given the same changes. Any other charge takes the change of the nearest one that was repeated, or of that one's earlier structure where the larger cell chose another.", "Its levels in DD-RSH-CAM aren't settled, since not every run finished soundly.", "Counting from the valence-band top, the study from r²SCAN's energies, in HSE06's gap of 3.9 eV, has (+3/+2) at 1.72 eV; (+2/+1) at 2.03 eV; (+1/0) at 2.66 eV; (0/−2) at 3.52 eV. That puts (+3/+2) 2.14 eV, (+2/+1) 1.83 eV, (+1/0) 1.20 eV and (0/−2) 0.33 eV below HSE06's conduction-band bottom.", "These further numbers aren't settled. States at a charge of −1, −2 and −3 aren't counted, since in the hybrid even the atoms far from the defect moved a long way. A state at a charge of −3 isn't counted, since another spin lies well below it, for which there is no sound result. If they are counted, then by DD-RSH-CAM's own states, at +3, +2, +1, 0, −1, −2 and −3, (+3/+1) lies 2.01 eV above the valence-band top, (+1/0) lies 1.84 eV below the conduction-band bottom, (0/−2) lies 0.74 eV below the conduction-band bottom, (−2/−3) lies 0.02 eV below the conduction-band bottom, the uncounted state at a charge of −1 misses being stable by 0.14 eV and the uncounted state at a charge of −3 misses being stable by 0.71 eV."]}, "run_times": ["HSE06 single point, with a search for lower states, in our DFT code (80 atoms): 17 s on one H100.", "HSE06 relaxation, with a search for lower states, in our DFT code (80 atoms): 17 s on one H200.", "HSE06 band edges of the host in our DFT code (40 atoms): 43 s on 16 vCPUs (AMD EPYC).", "HSE06 relaxation of the host's own cell in our DFT code (40 atoms): 519 s on 8 vCPUs (Intel Xeon).", "HSE06 band edges of the host in our DFT code (40 atoms): 272 s on 8 vCPUs (Intel Xeon).", "HSE06 relaxation, with a search for lower states, in our DFT code, 8 runs (80 atoms): 871 to 4,235 s each on 8 vCPUs (AMD EPYC, Intel Xeon).", "DD-RSH-CAM single point, with a search for lower states, in our DFT code (80 atoms): 790 s on 8 vCPUs (AMD EPYC).", "DD-RSH-CAM relaxation, with a search for lower states, in our DFT code, 10 runs (80 atoms): 965 to 17,250 s each on 8 vCPUs (AMD EPYC, Intel Xeon).", "DD-RSH-CAM band edges of the host in our DFT code (40 atoms): 105 s on 16 vCPUs (AMD EPYC).", "DD-RSH-CAM relaxation of the host's own cell in our DFT code (40 atoms): 431 s on 8 vCPUs (AMD EPYC).", "DD-RSH-CAM band edges of the host in our DFT code (40 atoms): 444 s on 8 vCPUs (Intel Xeon).", "HSE06 single point, with a search for lower states, in our DFT code (80 atoms): 486 s on 8 vCPUs (AMD EPYC).", "HSE06 single point of a reference in our DFT code, 2 runs (1 atoms): 18 to 21 s each on 8 vCPUs (AMD EPYC).", "r²SCAN single point, with a search for lower states, in our DFT code, 6 runs (80 atoms): 76 to 171 s each on 8 vCPUs (AMD EPYC, Intel Xeon).", "r²SCAN single point of a reference in our DFT code, 2 runs (1 atoms): 3 to 4 s each on 8 vCPUs (AMD EPYC).", "G₀W₀ of the host in our DFT code (40 atoms): 79 s on 16 vCPUs (AMD EPYC).", "G₀W₀ of a doped supercell in our DFT code (80 atoms): 111 s on 16 vCPUs (Intel Xeon)."]}